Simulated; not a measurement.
{"formula": "Cu(C4H4N2)(SCN)", "space_group": "P2_1", "property": "spin–orbit splittings at the band edges", "method": {"name": "r²SCAN with spin–orbit coupling", "program": "dft", "known_error": "In our tests on 11 semiconductors with no atom heavier than tellurium, r²SCAN's split-off energies were typically 5% under the measured ones (in Carrier and Wei, arXiv:cond-mat/0403409), while its gaps are usually too narrow, and its spin splittings have had only one test against measurement (Sakano et al., arXiv:1205.3005)."}, "notes": ["The bands, and so the gap, were made self-consistent with spin–orbit coupling, with no atom moved.", "Coordinates of k are in the reciprocal axes of the conventional cell.", "The remaining notes are on the crystal's structure and ground state.", "r²SCAN+rVV10 puts Cu's and Ag's filled d levels too high, so such a compound's gap is typically 0.6 to 1.1 eV too narrow, and can close."], "structure": {"cell": {"a": 3.695, "b": 10.457, "c": 8.198, "beta": 98.17}, "sites": [["Cu", "2a", 0.2016, 0, 0.0967], ["C", "2a", 0.1078, 0.8489, 0.5483], ["C", "2a", 0.194, 0.7192, 0.5462], ["C", "2a", 0.2881, 0.2895, 0.0848], ["C", "2a", 0.3052, 0.6728, 0.404], ["C", "2a", 0.3201, 0.7581, 0.2753], ["N", "2a", 0.1264, 0.928, 0.4229], ["N", "2a", 0.2335, 0.8818, 0.2854], ["N", "2a", 0.2443, 0.1789, 0.097], ["H", "2a", 0.019, 0.893, 0.6557], ["H", "2a", 0.1707, 0.6583, 0.6508], ["H", "2a", 0.3812, 0.5738, 0.3914], ["H", "2a", 0.403, 0.7285, 0.1595], ["S", "2a", 0.3452, 0.4447, 0.0697]], "relaxed_in": "r²SCAN+rVV10", "starting_structure": "a measured one from the Crystallography Open Database"}, "values": {"r²SCAN_gap_without_the_coupling_eV": 1.47, "r²SCAN_gap_with_the_coupling_eV": 1.47, "valence_top_at": "near k = (0, 0, 0.33)", "conduction_bottom_at": "zone-boundary point k = (0, 0, 0.5)", "valence_spin_splitting_meV": 4, "valence_spin_splitting_coefficient_α_eV_Å": "under 0.05", "conduction_spin_splitting_meV": 0, "conduction_spin_splitting_coefficient_α_eV_Å": "under 0.05"}, "ground_state": {"method": "r²SCAN+rVV10", "program": "dft", "energy_above_hull_meV_per_atom": 309, "magnetic_order": "none"}, "notes_on_the_results": {"notes": ["Without the coupling, neither edge is a threefold level that lies clear of the other bands, so no split-off energy is given.", "Spins at the valence edge: the band's two branches lie 4.1 meV apart. The edge lies 0.129 Å⁻¹ from the zone-boundary point k = (0, 0, 0.5), where time reversal makes them meet, and 1.7 meV higher than the band there. Near that point they have no splitting that is linear in k, or one with a coefficient under 0.05 eV Å. The fit gives about 0.049, which is too small to be resolved here.", "Spins at the conduction edge: the band's two branches lie within 1 meV of each other. Near the zone-boundary point k = (0, 0, 0.5) they have no splitting that is linear in k, or one with a coefficient under 0.05 eV Å. The fit gives about 0.007, which is too small to be resolved here.", "The remaining notes are on the crystal's structure and ground state.", "Its volume ends 7% smaller than in the measured structure from which it began. The calculation leaves out thermal and zero-point expansion."]}, "run_times": {"this_property": ["r²SCAN single point (28 atoms, 36 k-points): 20 s on 4 vCPUs (AMD EPYC).", "r²SCAN single point (28 atoms, 120 k-points): 16 s on 16 vCPUs (AMD EPYC).", "r²SCAN single point with band energies, 2 runs (28 atoms, 36 k-points): 10 s (bands at 24 k-points) and 17 s (bands at 98 k-points) on 16 vCPUs (AMD EPYC).", "r²SCAN single point with band energies (28 atoms, 36 k-points, bands at 10 k-points): 22 s on 4 vCPUs (AMD EPYC).", "r²SCAN+SOC single point with band energies (28 atoms, 36 k-points, with a search for the band edges over many further k-points): 81 s on 16 vCPUs (AMD EPYC).", "Together these used 36 vCPU-minutes."]}}